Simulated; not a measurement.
{"formula": "C8H4Br6", "space_group": "P2_1/c", "property": "orbital make-up of the electronic states", "method": {"name": "r²SCAN+rVV10, with Löwdin's projections of the states", "program": "our DFT code", "known_error": "In our tests on 61 crystals, our DFT code and VASP agreed within 0.05 eV on a centre and 1 point on a share nine times in ten, but another choice of orbitals often changes a share by 10 to 60% of itself, and typically moves a centre by 0.1 eV, or by 0.3 for an early metal's d and 0.7 for a metal's p."}, "notes": ["Our DFT code projects the states on free atoms' orbitals, made orthogonal by Löwdin's method, and our own script averages over energy, so counts and shares are approximate.", "A shell's centre is the mean energy of the middle 80% of its filled states, over all its element's atoms, and its marks are the means around their 10% and 90% points. Its count includes its share of the bonds, so a formally empty shell has one too.", "Energies are from the valence-band top, and states are counted down to −12 eV, or −17 for C 2p and Br 4p. A shell may have gaps between its marks, so its centre is a mean and needn't be a level. Weight in a distant band can pull a mark far out, and the centre too.", "The shares of the highest filled and the lowest empty state are means over any states that are degenerate with them. Those within 0.3 eV can differ, since a flatter band nearby can outweigh that state.", "The rest of the states lies in shells that aren't named, such as most elements' outer s, or in no orbital, as between the atoms.", "These states are calculated without spin–orbit coupling, which would split Br 4p.", "The remaining notes are on the crystal's structure and ground state.", "In a crystal of molecules, the gap in r²SCAN+rVV10 was typically 35 to 45% narrower than by G₀W₀ in our tests."], "structure": {"cell": {"a": 6.263, "b": 9.756, "c": 11.205, "beta": 119.5}, "sites": [["C", "4e", 0.0505, 0.0981, 0.1023], ["C", "4e", 0.1146, 0.2049, 0.2113], ["C", "4e", 0.1863, 0.5472, 0.4775], ["C", "4e", 0.2353, 0.0499, 0.078], ["H", "4e", 0.3341, 0.5839, 0.4624], ["H", "4e", 0.4207, 0.088, 0.1389], ["Br", "4e", 0.1479, 0.7515, 0.7491], ["Br", "4e", 0.204, 0.1231, 0.6548], ["Br", "4e", 0.4005, 0.1449, 0.3847]], "relaxed_in": "r²SCAN+rVV10", "starting_structure": "a measured one from the Crystallography Open Database"}, "values": {"filled_shells": {"C 2p": {"electrons_per_atom": 3.0, "centre_eV": null, "lower_mark_eV": null, "upper_mark_eV": -0.9}, "H 1s": {"electrons_per_atom": 0.7, "centre_eV": -5.58, "lower_mark_eV": -9.7, "upper_mark_eV": -2.9}, "Br 4p": {"electrons_per_atom": 5.0, "centre_eV": -1.89, "lower_mark_eV": -5.4, "upper_mark_eV": -0.5}}, "shares_within_0.3_eV_of_the_valence_band_top_percent": {"Br 4p": 55, "C 2p": 44}, "shares_within_0.3_eV_of_the_conduction_band_bottom_percent": {"C 2p": 41, "Br 4p": 38, "the rest": 21}, "shares_of_the_highest_filled_state_percent": {"Br 4p": 71, "C 2p": 29}, "shares_of_the_lowest_empty_state_percent": {"Br 4p": 47, "C 2p": 20, "the rest": 33}}, "ground_state": {"method": "r²SCAN+rVV10", "program": "our DFT code", "energy_above_hull_meV_per_atom": 214, "magnetic_order": "none"}, "notes_on_the_results": {"notes": ["Part of C 2p lies far down, among the s bands, which pull its lower mark down to −12.6 eV, and can pull its centre too, which comes out at −5.44 eV, so neither is given as a value."]}, "run_times": {"this_property": ["Our DFT code, r²SCAN+rVV10 single point with density of states (36 atoms, 36 k-points, 324-point k-mesh for the density of states): 63 s on 16 vCPUs (Intel Xeon)."]}}